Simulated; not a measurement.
{"formula": "BaNb2Xe5F22", "space_group": "Fmmm", "property": "refractive index and optical absorption", "method": {"name": "r²SCAN by independent particles, moved to HSE06's gap, without excitons, local fields, phonons or spin–orbit coupling", "program": "dft", "known_error": "In our tests on 54 crystals with direct gaps over 1.2 eV, it missed the refractive index measured below the gap by 3% on average, while Abbe numbers were about a quarter too high, and absorption near the edge was often only half the measured."}, "notes": ["If p, d or f levels of Xe form a band edge, spin–orbit coupling mixes them, which can brighten a weak or forbidden transition, though not one that parity forbids, and can shrink the spread between polarisations.", "The onsets share the error of HSE06's gap. We have no test on such crystals, and in our tests on other compounds of early transition metals HSE06 was usually wider than the measured gap, mostly an edge of absorption, by 0.4 to 1.0 eV.", "Coordinates of k are in the reciprocal axes of the conventional cell.", "The remaining notes are on the crystal's structure and ground state.", "The gap of a halide in r²SCAN is typically 25 to 35% too narrow, by our tests."], "caution": "Some of these results are doubtful; see the notes after them.", "structure": {"cell": {"a": 12.28, "b": 13.81, "c": 13.705}, "sites": [["Ba", "4a", 0, 0, 0], ["Nb", "8d", 0.25, 0, 0.25], ["Xe", "4b", 0, 0, 0.5], ["Xe", "8c", 0, 0.25, 0.25], ["Xe", "8e", 0.25, 0.25, 0], ["F", "8h", 0, 0.3547, 0], ["F", "16m", 0, 0.1786, 0.1216], ["F", "16n", 0.1234, 0, 0.1683], ["F", "16o", 0.185, 0.1161, 0], ["F", "32p", 0.1845, 0.0973, 0.3283]], "relaxed_in": "r²SCAN", "starting_structure": "a calculated one from the Materials Project"}, "values": {"refractive_index_at_long_wavelengths": 1.6, "electronic_permittivity": 2.57, "refractive_index_at_589_nm": 1.62, "refractive_index_at_589_nm_by_polarisation": {"along a": 1.52, "along b": 1.73, "along c": 1.61}, "birefringence_at_long_wavelengths": 0.199, "birefringence_at_589_nm": 0.215, "abbe_number": 39, "onset_of_direct_absorption_at_1_per_μm_eV": 5.57, "onset_above_band_gap_eV": 0.86, "onset_of_direct_absorption_at_10_per_μm_eV": 6.57, "direct_absorption_at_589_nm_per_μm": 0, "efficiency_of_an_ideal_solar_cell_0.5_μm_thick_by_direct_absorption_percent": 0.0}, "ground_state": {"method": "r²SCAN", "program": "dft", "energy_above_hull_meV_per_atom": 0, "magnetic_order": "none"}, "notes_on_the_results": {"notes": ["Every transition is moved up by 1.31 eV, which makes the least direct gap 4.93 eV, as in HSE06. The band gap in HSE06 is 4.71 eV, and without phonons nothing is absorbed between the two.", "The transition across r²SCAN's least direct gap, at the zone-boundary point k = (0, 0, 1), is forbidden or nearly so: its Kane energy 2|p|²/m is under 0.01 eV. The first transition at that point whose mean Kane energy is 1 eV or more lies 2.16 eV higher.", "Direct absorption that is under 1 per μm, but can still matter in a thick piece, begins at the least direct gap of 4.93 eV.", "Some polarisation reaches 1 per μm at 5.40 eV, and at 5.59 eV all of them do, a spread of 0.19 eV. By axis, it is first reached at 5.40 eV along a, 5.59 eV along b and 5.54 eV along c. In between, the strongest absorption falls back to 0.88 per μm, at 5.50 eV.", "Up to 12 eV, the mean ε₂, smoothed by 0.1 eV, has peaks of 8.3 at 7.4 eV, 3.8 at 8.2 eV and 0.57 at 10.8 eV.", "Spin–orbit coupling, which is left out, narrows the least direct gap by 0.21 eV, and may move the onsets by as much."]}, "run_times": {"this_property": ["HSE06 single point with band energies (30 atoms, 2×2×2 k-mesh, bands at 2 k-points): 31 s on 16 vCPUs (AMD EPYC).", "r²SCAN single point with independent-particle optics, 2 runs (30 atoms, 3×3×3 k-mesh): 58 s (1 k-point for the optics, 75 empty bands) and 13 min (128 empty bands, k·p interpolation between the k-points) on 4 vCPUs (AMD EPYC).", "Together these used 64 vCPU-minutes."]}}